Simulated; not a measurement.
{"formula": "Cu2Co3PdSe8", "space_group": "R3m", "property": "plasma frequency and Fermi velocity", "method": {"name": "r²SCAN", "program": "The DFT code and BoltzTraP2 26.3.1", "known_error": "In our tests on 28 metals, its plasma frequencies missed the measured ones by 13% in the median and were mostly too high, most of all in the magnets Fe and FeSn, at 1.7 and 2.6 times the measured."}, "notes": ["BoltzTraP2 interpolated the bands from 111 irreducible k-points. The sums over the Fermi surface are at 300 K, without spin–orbit coupling. The plasma frequency is Drude's, unscreened. All electrons are taken to have one mean free path λ, which isn't calculated. Correlations that make electrons heavier are left out."], "values": {"plasma_frequency_eV": 2.8, "rms_fermi_velocity_1e5_m_per_s": 3.29, "resistivity_times_mean_free_path_1e-16_ohm_m2": 21.8, "lowest_plasma_frequency_eV": 2.73, "highest_plasma_frequency_eV": 2.94, "resistivity_times_mean_free_path_along_best_axis_1e-16_ohm_m2": 20.8, "resistivity_times_mean_free_path_along_worst_axis_1e-16_ohm_m2": 22.3}, "structure": {"cell": {"a": 7.051, "c": 17.881}, "sites": [["Cu", "3a", 0, 0, 0], ["Cu", "3a", 0, 0, 0.372], ["Co", "9b", 0.1662, 0.8338, 0.2063], ["Pd", "3a", 0, 0, 0.7455], ["Se", "3a", 0, 0, 0.135], ["Se", "3a", 0, 0, 0.6076], ["Se", "9b", 0.1503, 0.8497, 0.465], ["Se", "9b", 0.1796, 0.8204, 0.9484]], "relaxed_in": "r²SCAN", "starting_structure": "a calculated one from the Alexandria database"}, "ground_state": {"method": "r²SCAN", "program": "dft", "energy_above_hull_meV_per_atom": 57, "magnetic_order": "none"}, "notes_on_the_results": {"notes": ["The plasma frequency is 2.73 eV in the ab plane and 2.94 along c, with a root mean square of 2.80. On their own k-mesh, these sums have 0.51 states per eV and atom at the Fermi level.", "The resistivity times λ is 22.3 × 10⁻¹⁶ Ω m² in the ab plane and 20.8 along c, with a harmonic mean of 21.8."]}, "run_times": {"this_property": ["r²SCAN single point with band energies, 3 runs (14 atoms, 6×6×6 k-mesh): from 36 s (bands at 44 k-points) to 3.5 min (bands at 320 k-points) on 16 vCPUs, summing to 5.3 min.", "BoltzTraP2, band interpolation and Boltzmann transport, 2 runs (14 atoms, 5 bands): 3 s (44 irreducible k-points) and 3 s (111 irreducible k-points) on 4 vCPUs (AMD EPYC).", "Together these used 86 vCPU-minutes."]}}